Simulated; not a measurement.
{"formula": "AlPO4", "space_group": "P6_3mc", "property": "electronic permittivity and Born charges", "method": {"name": "HSE06 perturbation theory, with the ions held, on the structure from r²SCAN", "program": "dft", "known_error": "In our tests of HSE06 on 19 crystals without moments, the electronic permittivity was typically 2% from the measured one, and at worst 35% too low."}, "notes": ["The indices and the reflectance, at normal incidence, hold well below the gap and above the vibrations, and the polarisability is by Clausius and Mossotti's relation. A single permittivity is a mean over directions, and the single index and the reflectance follow from the mean electronic permittivity. The principal indices are listed lowest first, and the birefringence is their spread.", "Tensors have x along a and y in the plane of a and b, and a Born tensor is that of the atom at its site's listed position, with a row for each direction of the field. An element's sites are numbered in the structure's order.", "The remaining notes are on the crystal's structure and ground state.", "The gap in r²SCAN is typically 20 to 30% too narrow, by our tests."], "caution": "Some of these results are doubtful; see the notes after them.", "values": {"electronic_permittivity": 1.93, "refractive_index": 1.39, "principal_refractive_indices": [1.387, 1.387, 1.389], "birefringence": 0.002, "reflectance_below_the_gap": 0.026, "electronic_polarisability_Å3_per_formula_unit": 5.92, "electronic_permittivity_tensor": [[1.92, 0, 0], [0, 1.92, 0], [0, 0, 1.93]], "born_charges_e": [{"site": "Al", "mean": 2.99, "tensor": [[2.98, 0, 0], [0, 2.98, 0], [0, 0, 2.99]]}, {"site": "P", "mean": 3.71}, {"site": "O1", "mean": -1.68, "tensor": [[-0.99, 0, 0], [0, -0.99, 0], [0, 0, -3.05]]}, {"site": "O2", "mean": -1.67, "tensor": [[-2.36, 0.8, -0.55], [0.8, -1.44, 0.32], [-0.56, 0.32, -1.22]]}]}, "measured": ["Measured on AlPO4 (P3221): electronic permittivity 2.32 (in the basal plane, optical value quoted from Weber's handbook).", "Measured on AlPO4 (P3221): electronic permittivity 2.35 (along c, optical value quoted from Weber's handbook).", "Measured on AlPO4 (berlinite, hexagonal, P3121): refractive index 1.529 (at 589 nm).", "Measured on AlPO4 (berlinite): refractive index 1.529 (at 589 nm, single tabulated index).", "Measured on AlPO4 (berlinite, P3121): refractive index 1.524 (mean of ordinary and extraordinary indices, wavelength not clearly stated)."], "structure": {"cell": {"a": 5.299, "c": 8.641}, "sites": [["Al", "2b", "1/3", "2/3", 0], ["P", "2b", "1/3", "2/3", 0.3753], ["O", "2b", "1/3", "2/3", 0.1996], ["O", "6c", 0.4893, 0.5107, 0.4339]], "relaxed_in": "r²SCAN", "starting_structure": "a calculated one from the Materials Project"}, "ground_state": {"method": "r²SCAN", "program": "dft", "energy_above_hull_meV_per_atom": 25, "magnetic_order": "none"}, "notes_on_the_results": {"notes": ["The structure's stability wasn't tested in HSE06. In r²SCAN a vibration at Γ is imaginary, at 84i cm⁻¹.", "The remaining notes are on the crystal's structure and ground state.", "The crystal lies 25 meV per atom above another structure of this formula, a measured one (COD 9010367) in space group P3_121."]}, "run_times": {"this_property": ["HSE06 single point (12 atoms, 18 k-points): 11 s on 16 vCPUs (Intel Xeon).", "HSE06 DFPT permittivity and Born charges with their ground state (12 atoms, 18 k-points, further k-points of its own for the field's response): 26 s on 16 vCPUs (Intel Xeon).", "Together these used 9.9 vCPU-minutes."]}}